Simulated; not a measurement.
{"material": "Pt(111) on CaZrO₃(001) (orthorhombic perovskite structure)", "family": "metal films on oxides and halides", "design": {"metal": "Pt(111)", "substrate": "CaZrO3(001)"}, "interface": "Pt(111) on CaZrO₃(001) (orthorhombic perovskite structure)", "metal_structure": "fcc", "model": "A clean film on a clean face, at 0 K. It is strained to a common cell with at least six of its atoms to a layer, and never to a smaller one or a multiple of that, even where the two lattices match, so it usually meets the face at many different sites. The work of adhesion is the work to part them, or twice the metal's surface energy if that is less. The contact angle follows from it by the Young–Dupré equation.", "method": "r²SCAN+rVV10 with PAW at 450 eV, in the DFT code. The learned potential PET-MAD searched for the face's reconstruction and the film's placing, and DFT relaxed the lowest that it found, with the ceramic's lower half held and the film's outer layers rigid. There is no dipole correction. Each material's crystal and surface energy, and an insulator's band edges, were calculated once beforehand, and aren't among this design's timed runs.", "check_against_measurements": {"summary": "The work of adhesion was compared with published wetting, mostly read at second hand (Harding 1970, Ogino 1973, Li 1992, Gladkikh 2015, and others). Nearly all is of liquid drops, whose works were divided by 0.78, the median ratio of the liquids' measured tensions to the calculated surface energies. On 46 pairs, changes were 0.73 J/m² off, against 0.84 for predicting none, but changes of substrate alone were no better than predicting none, and Fe, Co and Ni on silica came out about 1 J/m² too low. So the least change is supported only for a change of metal. A single contact angle, fitted to all pairs, does better, at 0.60. Pairs that reacted in the laboratory were left out, though some are allowed here, such as Ti on MgO. The angle was not scored, and the height and the barrier are unchecked. Three pairs that were found later, on Y₂O₃ and BaTiO₃, were missed by 0.4 to 0.6 J/m², and leave those figures nearly as they are. Only 16 of the listed crystals were compared, so the rest are unchecked, as are films of Sb, Bi and compounds.", "properties": {"work of adhesion": {"bar": "missed, with an error in a change of 0.73 J/m² where at most 0.45 was allowed, and 73% of signs right where 80% were needed", "least_change_taken_as_resolved": "0.8 J/m²"}}, "failed": {"a work of adhesion's change between two substrates": "an error in a change of 0.68 J/m², against a bar of 0.45 and 0.60 for predicting no change"}}, "work_of_adhesion_J_per_m2": 1.4, "work_to_part_J_per_m2": 1.4, "work_to_part_before_sides_relax_J_per_m2": 2.04, "work_to_part_by_PET_MAD_J_per_m2": 0.98, "given_back_as_sides_relax_J_per_m2": {"film": 0.15, "ceramic": 0.49}, "contact_angle_degrees": 110, "metal_surface_energy_J_per_m2": 2.1, "ceramic_surface_energy_mean_of_both_faces_J_per_m2": 1.5, "first_layer_above_highest_ceramic_atom_angstrom": 2.02, "first_layer_to_nearest_ceramic_atom": {"Pt–O": {"least_angstrom": 2.07, "mean_angstrom": 2.69, "film_atoms": 14, "film_atoms_near_the_least": 6, "near_means_within_angstrom": 0.35}, "Pt–Ca": {"least_angstrom": 2.89, "mean_angstrom": 3.36, "film_atoms": 14, "film_atoms_near_the_least": 8, "near_means_within_angstrom": 0.35}, "Pt–Zr": {"least_angstrom": 2.84, "mean_angstrom": 3.43, "film_atoms": 14, "film_atoms_near_the_least": 4, "near_means_within_angstrom": 0.35}}, "in_the_top_angstrom_of_a_cell_of_the_bare_face": "4 O, 2 Ca and 2 Zr", "area_angstrom2": 92.0, "film_principal_strains": [0.0395, -0.0529], "angle_as_laid_between_film_shortest_in_plane_bond_and_face_shortest_repeat_degrees": 24.8, "k_mesh": [3, 3, 1], "electron_barrier_with_HSE06_edges_eV": 2.6, "ceramic_HSE06_gap_on_its_mesh_eV": 5.66, "barrier_range_over_the_middle_atoms_eV": 0.49, "barrier_definition": "The bulk's HSE06 conduction edge, lined up on the electrostatic potential at the slab's middle atoms, less the slab's r²SCAN+rVV10 Fermi level. The range is the span of those atoms' line-ups. That span is between single sites of a thin, relaxed slab, and isn't the mean's error. In 173 test designs the innermost atoms alone moved the mean by at most about 0.25 eV.", "bulk_HSE06_and_r2SCAN_edges_seconds_on_16_CPUs": 69, "crystals": ["CaZrO₃ is indexed in Pnma, with a = 5.755 Å, b = 7.991 Å, c = 5.565 Å, as DFT relaxed it. It started from the Crystallography Open Database's entry 1532747, which PET-MAD relaxed first."], "structure_relaxed_by_PET_MAD": {"cell_angstrom": [[5.755, 7.991, 0.0], [-5.755, 7.991, 0.0], [0.0, 0.0, 29.931]], "elements": ["O", "O", "O", "O", "O", "O", "Ca", "Ca", "Zr", "Zr", "Zr", "Zr", "Ca", "Ca", "O", "O", "O", "O", "O", "O", "O", "O", "O", "O", "O", "O", "Ca", "Ca", "Zr", "Zr", "Zr", "Zr", "Ca", "Ca", "O", "O", "O", "O", "O", "O", "O", "O", "O", "O", "O", "O", "Ca", "Ca", "Zr", "Zr", "Zr", "Zr", "Ca", "Ca", "O", "O", "O", "O", "O", "O", "O", "O", "O", "O", "O", "O", "Ca", "Ca", "Zr", "Zr", "Zr", "Zr", "Ca", "Ca", "O", "O", "O", "O", "O", "O", "Pt", "Pt", "Pt", "Pt", "Pt", "Pt", "Pt", "Pt", "Pt", "Pt", "Pt", "Pt", "Pt", "Pt", "Pt", "Pt", "Pt", "Pt", "Pt", "Pt", "Pt", "Pt", "Pt", "Pt", "Pt", "Pt", "Pt", "Pt", "Pt", "Pt", "Pt", "Pt", "Pt", "Pt", "Pt", "Pt", "Pt", "Pt", "Pt", "Pt", "Pt", "Pt", "Pt", "Pt", "Pt", "Pt", "Pt", "Pt", "Pt", "Pt", "Pt", "Pt", "Pt", "Pt", "Pt", "Pt"], "positions_angstrom": [[-0.846, 11.922, 5.5], [-0.846, 3.932, 5.5], [-0.846, 8.054, 5.5], [4.909, 8.054, 5.5], [2.657, 5.993, 5.687], [-3.098, 5.993, 5.687], [0.242, 1.998, 6.229], [0.242, 9.988, 6.229], [-2.593, 7.918, 6.335], [3.162, 7.918, 6.335], [-2.593, 12.058, 6.335], [-2.593, 4.067, 6.335], [0.3, 13.984, 6.01], [0.3, 5.993, 6.01], [-3.128, 9.988, 6.313], [2.628, 9.988, 6.313], [1.221, 4.354, 7.431], [1.221, 12.345, 7.431], [1.222, 7.632, 7.431], [-4.534, 7.632, 7.431], [-1.828, 12.348, 8.133], [-1.828, 4.357, 8.133], [3.927, 7.628, 8.133], [-1.828, 7.628, 8.133], [-0.276, 9.988, 8.465], [-0.276, 1.998, 8.465], [2.573, 5.993, 9.084], [-3.182, 5.993, 9.084], [-5.693, 7.994, 9.065], [0.063, 7.994, 9.065], [0.062, 3.992, 9.065], [0.062, 11.983, 9.065], [-2.555, 9.988, 9.221], [3.201, 9.988, 9.221], [0.223, 5.993, 9.666], [0.223, 13.984, 9.666], [1.729, 3.535, 10.206], [1.729, 11.525, 10.206], [-4.026, 8.452, 10.206], [1.729, 8.452, 10.206], [-1.168, 11.469, 10.748], [-1.156, 3.52, 10.801], [-1.148, 8.45, 10.805], [4.584, 8.504, 10.756], [3.085, 6.003, 11.305], [-2.622, 5.989, 11.37], [0.286, 1.974, 11.866], [0.273, 9.995, 11.87], [-2.83, 7.995, 11.946], [2.921, 8.014, 11.892], [-2.828, 11.966, 11.891], [-2.832, 3.983, 11.936], [-0.274, 13.986, 11.943], [-0.24, 6.018, 11.957], [-3.121, 9.989, 12.537], [2.625, 9.995, 12.538], [1.13, 4.419, 12.948], [1.097, 12.37, 12.969], [1.11, 7.626, 12.972], [-4.671, 7.64, 12.951], [-1.579, 12.455, 13.411], [-1.612, 4.28, 13.636], [4.162, 7.58, 13.456], [-1.642, 7.668, 13.631], [-0.249, 10.004, 14.253], [-0.125, 1.977, 14.283], [2.955, 6.011, 14.69], [-2.543, 5.941, 14.937], [-5.688, 7.924, 14.701], [0.242, 8.044, 14.759], [0.263, 3.977, 14.719], [0.038, 12.006, 14.687], [-2.636, 9.746, 14.803], [3.204, 10.154, 14.786], [0.038, 6.025, 15.232], [-0.503, 13.96, 15.305], [2.198, 3.927, 15.392], [1.896, 12.008, 15.506], [-3.86, 7.675, 15.518], [2.192, 8.145, 15.412], [-0.892, 13.856, 17.369], [-0.497, 16.735, 17.473], [-2.51, 18.397, 17.769], [1.21, 12.108, 17.483], [2.01, 17.831, 17.71], [-0.12, 19.466, 17.501], [-2.105, 21.234, 17.724], [1.648, 15.126, 17.533], [2.356, 20.506, 17.408], [0.302, 22.295, 17.442], [4.132, 16.189, 17.474], [-3.002, 15.585, 17.377], [0.76, 25.294, 17.636], [4.495, 18.945, 17.436], [-0.323, 12.38, 19.748], [0.054, 15.197, 19.825], [-2.014, 16.838, 19.914], [-4.058, 18.633, 19.951], [2.542, 16.349, 19.931], [0.458, 18.046, 19.927], [-1.572, 19.782, 19.973], [2.094, 13.533, 19.875], [2.971, 19.249, 19.902], [0.897, 20.923, 19.827], [-1.157, 22.646, 19.878], [3.356, 22.045, 19.589], [1.29, 23.71, 19.846], [5.0, 17.502, 19.898], [0.173, 10.851, 22.164], [0.584, 13.705, 22.164], [-1.471, 15.417, 22.164], [-3.526, 17.13, 22.164], [3.051, 14.846, 22.164], [0.996, 16.559, 22.164], [-1.06, 18.271, 22.164], [-3.115, 19.983, 22.164], [3.462, 17.7, 22.164], [1.407, 19.413, 22.164], [-0.649, 21.125, 22.164], [3.873, 20.554, 22.164], [1.818, 22.266, 22.164], [-0.238, 23.979, 22.164], [-0.923, 13.895, 24.431], [-0.512, 16.749, 24.431], [-2.567, 18.461, 24.431], [1.132, 12.183, 24.431], [1.955, 17.89, 24.431], [-0.101, 19.603, 24.431], [-2.156, 21.315, 24.431], [1.544, 15.037, 24.431], [2.366, 20.744, 24.431], [0.31, 22.457, 24.431], [4.01, 16.178, 24.431], [-2.978, 15.608, 24.431], [0.721, 25.311, 24.431], [4.421, 19.032, 24.431]]}, "structure_relaxed_by_DFT": {"cell_angstrom": [[5.755, 7.991, 0.0], [-5.755, 7.991, 0.0], [0.0, 0.0, 29.931]], "elements": ["O", "O", "O", "O", "O", "O", "Ca", "Ca", "Zr", "Zr", "Zr", "Zr", "Ca", "Ca", "O", "O", "O", "O", "O", "O", "O", "O", "O", "O", "O", "O", "Ca", "Ca", "Zr", "Zr", "Zr", "Zr", "Ca", "Ca", "O", "O", "O", "O", "O", "O", "O", "O", "O", "O", "O", "O", "Ca", "Ca", "Zr", "Zr", "Zr", "Zr", "Ca", "Ca", "O", "O", "O", "O", "O", "O", "O", "O", "O", "O", "O", "O", "Ca", "Ca", "Zr", "Zr", "Zr", "Zr", "Ca", "Ca", "O", "O", "O", "O", "O", "O", "Pt", "Pt", "Pt", "Pt", "Pt", "Pt", "Pt", "Pt", "Pt", "Pt", "Pt", "Pt", "Pt", "Pt", "Pt", "Pt", "Pt", "Pt", "Pt", "Pt", "Pt", "Pt", "Pt", "Pt", "Pt", "Pt", "Pt", "Pt", "Pt", "Pt", "Pt", "Pt", "Pt", "Pt", "Pt", "Pt", "Pt", "Pt", "Pt", "Pt", "Pt", "Pt", "Pt", "Pt", "Pt", "Pt", "Pt", "Pt", "Pt", "Pt", "Pt", "Pt", "Pt", "Pt", "Pt", "Pt"], "positions_angstrom": [[-0.846, 11.922, 5.5], [-0.846, 3.932, 5.5], [-0.846, 8.054, 5.5], [4.909, 8.054, 5.5], [2.657, 5.993, 5.687], [-3.098, 5.993, 5.687], [0.242, 1.998, 6.229], [0.242, 9.988, 6.229], [-2.593, 7.918, 6.335], [3.162, 7.918, 6.335], [-2.593, 12.058, 6.335], [-2.593, 4.067, 6.335], [0.3, 13.984, 6.01], [0.3, 5.993, 6.01], [-3.128, 9.988, 6.313], [2.628, 9.988, 6.313], [1.221, 4.354, 7.431], [1.221, 12.345, 7.431], [1.222, 7.632, 7.431], [-4.534, 7.632, 7.431], [-1.828, 12.348, 8.133], [-1.828, 4.357, 8.133], [3.927, 7.628, 8.133], [-1.828, 7.628, 8.133], [-0.276, 9.988, 8.465], [-0.276, 1.998, 8.465], [2.573, 5.993, 9.084], [-3.182, 5.993, 9.084], [-5.693, 7.994, 9.065], [0.063, 7.994, 9.065], [0.062, 3.992, 9.065], [0.062, 11.983, 9.065], [-2.555, 9.988, 9.221], [3.201, 9.988, 9.221], [0.223, 5.993, 9.666], [0.223, 13.984, 9.666], [1.729, 3.535, 10.206], [1.729, 11.525, 10.206], [-4.026, 8.452, 10.206], [1.729, 8.452, 10.206], [-1.165, 11.465, 10.747], [-1.154, 3.518, 10.801], [-1.143, 8.448, 10.809], [4.59, 8.502, 10.757], [3.076, 6.005, 11.302], [-2.619, 5.99, 11.38], [0.293, 1.97, 11.849], [0.279, 9.995, 11.854], [-2.83, 7.999, 11.937], [2.919, 8.017, 11.877], [-2.829, 11.964, 11.877], [-2.833, 3.984, 11.919], [-0.286, 13.992, 11.924], [-0.24, 6.032, 11.945], [-3.116, 9.99, 12.544], [2.627, 9.996, 12.533], [1.134, 4.433, 12.928], [1.095, 12.377, 12.95], [1.12, 7.619, 12.972], [-4.668, 7.632, 12.932], [-1.577, 12.488, 13.39], [-1.612, 4.268, 13.644], [4.166, 7.567, 13.441], [-1.63, 7.661, 13.633], [-0.257, 10.012, 14.258], [-0.105, 1.969, 14.28], [2.913, 6.025, 14.638], [-2.549, 5.932, 14.91], [-5.698, 7.921, 14.668], [0.238, 8.05, 14.743], [0.271, 3.975, 14.687], [0.019, 12.018, 14.644], [-2.663, 9.722, 14.818], [3.19, 10.182, 14.769], [0.088, 6.028, 15.211], [-0.538, 13.96, 15.319], [2.215, 3.939, 15.355], [1.87, 12.029, 15.466], [-3.864, 7.656, 15.473], [2.2, 8.15, 15.389], [-0.863, 13.869, 17.366], [-0.462, 16.733, 17.438], [-2.483, 18.4, 17.713], [1.234, 12.132, 17.455], [2.042, 17.838, 17.679], [-0.092, 19.46, 17.456], [-2.065, 21.242, 17.68], [1.691, 15.121, 17.493], [2.394, 20.526, 17.354], [0.348, 22.304, 17.41], [4.182, 16.208, 17.429], [-2.964, 15.604, 17.341], [0.798, 25.33, 17.623], [4.516, 18.962, 17.41], [-0.323, 12.378, 19.711], [0.052, 15.19, 19.772], [-2.02, 16.826, 19.847], [-4.047, 18.642, 19.892], [2.548, 16.34, 19.869], [0.45, 18.034, 19.863], [-1.56, 19.777, 19.901], [2.108, 13.528, 19.811], [2.966, 19.257, 19.847], [0.886, 20.92, 19.762], [-1.155, 22.657, 19.818], [3.34, 22.04, 19.558], [1.281, 23.714, 19.786], [4.991, 17.515, 19.848], [0.146, 10.841, 22.09], [0.558, 13.695, 22.09], [-1.498, 15.408, 22.09], [-3.553, 17.12, 22.09], [3.024, 14.837, 22.09], [0.969, 16.549, 22.09], [-1.087, 18.261, 22.09], [-3.142, 19.974, 22.09], [3.435, 17.691, 22.09], [1.38, 19.403, 22.09], [-0.676, 21.115, 22.09], [3.846, 20.544, 22.09], [1.791, 22.257, 22.09], [-0.265, 23.969, 22.09], [-0.95, 13.885, 24.356], [-0.539, 16.739, 24.356], [-2.594, 18.452, 24.356], [1.106, 12.173, 24.356], [1.928, 17.881, 24.356], [-0.128, 19.593, 24.356], [-2.183, 21.306, 24.356], [1.517, 15.027, 24.356], [2.339, 20.735, 24.356], [0.284, 22.447, 24.356], [3.983, 16.169, 24.356], [-3.005, 15.598, 24.356], [0.695, 25.301, 24.356], [4.394, 19.022, 24.356]]}, "run_times": ["search of a film's placings with PET-MAD (136 atoms): 105 s on 16 vCPUs (AMD EPYC).", "r²SCAN+rVV10 relaxation of a slab, 5 runs (56 to 136 atoms): 76 to 756 s each on 16 vCPUs (AMD EPYC, Intel Xeon).", "r²SCAN+rVV10 levels of a slab (136 atoms): 208 s on 16 vCPUs (AMD EPYC)."]}